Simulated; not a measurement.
{"material": "amorphous SiO₂/largely crystalline HfO₂ with an oxide layer of 75% Ra and 25% Ta", "family": "dipole layers between amorphous silica and largely crystalline hafnia", "design": {"dopant": "Ra", "codopant": "Ta", "share": 25}, "added_cations_1e14_per_cm2": {"Ra": 5.44, "Ta": 1.81}, "method": "Learned potentials made this structure. NEP89 quenched the two films, and PET-MAD relaxed them, and then, with every mass set to 25 u, melted the middle of the stack at 5000 K, held it at 3200 K for 4.5 ps, cooled it to 1400 K in 9 ps and then to 100 K, and relaxed it. r²SCAN at 500 eV (PAW, Γ point, dipole correction) then relaxed it for up to 12 steps, towards 0.12 eV/Å. Atoms tagged 0 stayed where the potentials put them, and those tagged 2 moved as one body. The undoped stacks' and crystalline oxides' values were calculated beforehand in the DFT code, with the same PAW files. A threshold shift is the vacuum step of a blank, which is the same stack with a layer of HfO₂, less this stack's.", "check_against_measurements": "This method missed its check: for six elements, differences between mean shifts were 0.32 V off, where 0.25 was allowed and predicting no change gives 0.44. That supports a large change's direction, and not its size. The other quantities are unchecked. No measured shift was compared for Ra.", "limits": "There is no silicon channel, gate metal or fixed charge, and the layer was put at the interface by hand. The potentials have no explicit long-range electrostatics. PET-MAD's energies favour large dipoles more than r²SCAN's do, so it probably exaggerates differences between layers. The slab's free faces can set its gap. The melt's height is fixed by an assumed volume for each oxide, which the added thickness mostly repeats.", "note": "This is one small glass. Its step scatters from glass to glass by 0.6 to 1.2 V, depending on the layer, so only the mean of many is a prediction. A state's shares are as the DFT code divides it among the atoms, and another division would give other shares.", "zero_of_the_shifts": "The blank only adds HfO₂ to HfO₂, which should shift nothing, yet its vacuum step lies 0.26 ± 0.05 V from that of the stack with no layer, for an unknown cause. So the zero of these shifts is unsure by about that much, and those from the blank were mostly more negative than the measured ones.", "threshold_shift_of_all_cells_V": {"mean": -0.951, "standard_error": 0.089, "cells": 128, "mean_from_the_stack_with_no_layer": -0.686}, "r2SCAN": {"vacuum_step_hafnia_less_silica_eV": -1.039, "slab_gap_eV": 3.881, "highest_filled_state_shares": {"O": 0.95, "Si": 0.0, "Hf": 0.04, "Ta": 0.0, "Ra": 0.01}, "lowest_empty_state_shares": {"O": 0.41, "Si": 0.0, "Hf": 0.59, "Ta": 0.0, "Ra": 0.0}, "threshold_shift_V": 0.023, "largest_force_left_eV_per_angstrom": 0.117, "dopants": {"Ra": {"effective_coordination_number": 6.16, "oxygen_bond_angstrom": 2.826, "share_of_its_oxygens_on_Si": 0.42, "share_of_its_oxygens_on_Hf": 0.61}, "Ta": {"effective_coordination_number": 4.18, "oxygen_bond_angstrom": 1.883, "share_of_its_oxygens_on_Si": 0.56, "share_of_its_oxygens_on_Hf": 0.22}}, "Si_O_Si_bridges": 42, "oxygens_on_one_Si": 12, "O_O_bonds": 0}, "structure_from_the_learned_potentials": {"cell_angstrom": [10.5, 10.5, 30.0], "elements": "O Si O O O Si Si Si Si O O Si O O O O Si O O O O O O Si O Si O O O O O Si O O O O Si O O Si O O Si O Si Si O O O Si Si Si Si O Si Si O Si O O O Si Si O O O O O O O O O O Hf O O O Hf Hf Hf O O O Hf O O O O Hf Hf Hf Hf O Hf Hf O O O O O Hf Hf O O O Hf Hf Hf O O O O O O O Hf O O O O O O O Hf O O Hf Hf Hf O O Hf O O O O Hf O O O O O O Hf Ta O O Ra O O O Ra O Ra Ra Ra O O Ra O O O Ta", "tags": "1001110111111100000110001101011101111010101110000101000111010000011100012222111221212111111121221122212122212222111211122112121221112211221122121111111111111111111", "positions_angstrom": [[4.569, 9.958, 11.935], [4.524, 10.298, 5.834], [1.972, 4.996, 6.38], [3.209, 10.47, 9.833], [0.683, 10.349, 15.234], [5.399, 3.122, 16.088], [3.104, 3.962, 6.95], [2.088, 9.674, 15.689], [5.635, 9.042, 11.169], [0.11, 7.827, 13.069], [3.254, 10.431, 14.73], [0.48, 8.896, 11.992], [2.946, 1.429, 12.249], [9.254, 3.865, 11.16], [4.598, 0.019, 7.472], [3.506, 0.895, 5.171], [0.924, 6.164, 6.846], [7.426, 4.479, 6.227], [9.435, 8.549, 8.544], [6.76, 3.885, 12.975], [7.177, 9.418, 11.549], [1.912, 10.171, 6.776], [0.801, 6.593, 8.415], [9.848, 1.529, 6.178], [1.903, 9.668, 12.11], [5.68, 4.792, 13.843], [3.828, 8.836, 5.61], [7.891, 1.419, 12.155], [4.62, 3.964, 6.283], [8.917, 4.571, 17.444], [3.142, 6.014, 10.7], [10.328, 7.474, 9.373], [3.237, 8.404, 8.129], [6.225, 2.686, 10.658], [4.52, 5.483, 12.927], [1.034, 4.369, 9.94], [3.113, 0.017, 11.463], [7.57, 10.186, 7.428], [5.464, 1.713, 13.147], [2.565, 8.672, 6.654], [9.77, 10.102, 11.998], [9.697, 3.078, 6.585], [6.575, 2.431, 12.222], [5.3, 7.556, 11.682], [4.599, 6.115, 11.442], [2.15, 1.126, 6.054], [9.974, 0.565, 7.492], [9.91, 5.659, 6.462], [6.497, 2.114, 6.814], [5.44, 3.902, 9.912], [7.138, 0.727, 6.244], [8.355, 0.063, 11.344], [8.919, 4.444, 6.933], [8.658, 4.427, 8.552], [4.135, 9.626, 8.757], [9.695, 4.678, 9.902], [5.438, 9.113, 9.568], [2.665, 4.626, 9.901], [6.092, 4.233, 8.43], [0.606, 8.345, 10.46], [2.488, 2.455, 6.95], [8.942, 10.105, 8.31], [6.124, 3.7, 6.886], [1.508, 7.546, 6.172], [8.492, 1.073, 5.399], [5.746, 5.336, 10.62], [8.61, 0.272, 9.767], [9.491, 6.306, 10.134], [3.309, 4.565, 8.416], [6.03, 0.002, 5.298], [0.724, 1.404, 5.321], [3.856, 3.568, 10.439], [3.73, 2.763, 23.011], [5.48, 3.88, 23.292], [0.233, 5.29, 22.81], [5.473, 5.251, 24.761], [8.111, 9.308, 14.871], [7.226, 2.028, 20.95], [7.338, 7.534, 20.683], [7.232, 1.297, 24.402], [7.23, 0.04, 22.82], [9.026, 3.413, 21.208], [1.978, 0.001, 24.774], [5.517, 4.357, 19.345], [7.227, 8.014, 23.003], [7.275, 3.183, 19.306], [0.237, 3.307, 19.254], [9.696, 2.117, 15.685], [9.155, 9.805, 19.079], [1.99, 4.715, 19.534], [0.188, 7.205, 20.877], [1.962, 9.626, 19.184], [3.718, 5.291, 22.811], [8.885, 4.693, 19.571], [8.983, 3.879, 23.295], [8.976, 5.254, 24.762], [1.945, 3.117, 21.194], [5.476, 3.506, 21.225], [8.985, 0.001, 24.772], [5.48, 0.002, 24.775], [5.477, 9.132, 23.302], [3.65, 7.427, 20.78], [3.727, 0.039, 22.818], [2.981, 0.625, 19.921], [0.232, 2.764, 23.013], [3.723, 6.542, 24.396], [1.98, 3.881, 23.299], [0.105, 2.008, 20.727], [0.231, 0.042, 22.814], [0.226, 8.015, 23.006], [5.484, 2.444, 24.822], [1.972, 7.694, 24.826], [8.209, 0.476, 17.663], [8.786, 0.924, 20.503], [2.027, 8.746, 21.182], [3.731, 1.294, 24.402], [6.966, 5.81, 19.483], [0.435, 0.552, 19.333], [6.944, 2.802, 15.745], [1.982, 2.444, 24.829], [5.478, 7.692, 24.824], [5.605, 1.041, 20.446], [9.814, 9.081, 17.245], [7.225, 6.544, 24.391], [4.123, 5.79, 19.634], [7.222, 5.29, 22.806], [3.822, 2.042, 20.9], [8.978, 9.132, 23.298], [0.232, 1.293, 24.402], [0.138, 5.774, 19.295], [0.317, 8.381, 19.289], [9.208, 10.394, 15.948], [7.234, 2.765, 23.008], [8.973, 7.694, 24.823], [7.427, 8.672, 19.085], [2.19, 5.099, 17.608], [1.976, 9.132, 23.299], [3.725, 8.015, 23.012], [2.412, 10.195, 17.233], [3.55, 8.334, 19.002], [1.976, 5.252, 24.772], [8.981, 2.444, 24.829], [9.022, 8.747, 21.154], [0.226, 6.546, 24.396], [8.654, 3.635, 15.876], [5.31, 4.13, 17.319], [9.354, 4.722, 14.61], [0.136, 6.742, 16.609], [5.481, 8.207, 21.2], [3.682, 3.221, 19.279], [1.979, 6.186, 20.933], [1.726, 2.367, 17.058], [6.389, 5.804, 14.828], [4.204, 6.658, 16.749], [5.62, 10.456, 18.032], [0.17, 2.556, 12.79], [2.251, 8.078, 15.714], [4.531, 1.761, 16.09], [8.179, 7.157, 13.274], [8.912, 6.217, 20.966], [2.315, 2.688, 14.477], [4.727, 3.77, 14.729], [3.736, 1.635, 14.066]]}, "structure_after_r2SCAN": {"cell_angstrom": [10.5, 10.5, 30.0], "elements": "O Si O O O Si Si Si Si O O Si O O O O Si O O O O O O Si O Si O O O O O Si O O O O Si O O Si O O Si O Si Si O O O Si Si Si Si O Si Si O Si O O O Si Si O O O O O O O O O O Hf O O O Hf Hf Hf O O O Hf O O O O Hf Hf Hf Hf O Hf Hf O O O O O Hf Hf O O O Hf Hf Hf O O O O O O O Hf O O O O O O O Hf O O Hf Hf Hf O O Hf O O O O Hf O O O O O O Hf Ta O O Ra O O O Ra O Ra Ra Ra O O Ra O O O Ta", "tags": "1001110111111100000110001101011101111010101110000101000111010000011100012222111221212111111121221122212122212222111211122112121221112211221122121111111111111111111", "positions_angstrom": [[4.62, 9.898, 11.906], [4.524, 10.298, 5.834], [1.972, 4.996, 6.38], [3.244, 10.5, 9.82], [0.986, 10.087, 15.259], [5.702, 2.896, 16.037], [3.104, 3.962, 6.95], [2.407, 9.386, 15.597], [5.676, 8.962, 11.154], [0.277, 7.742, 13.05], [3.487, 10.265, 14.642], [0.559, 8.84, 11.98], [3.053, 1.404, 12.25], [9.329, 3.734, 11.108], [4.598, 0.019, 7.472], [3.506, 0.895, 5.171], [0.924, 6.164, 6.846], [7.426, 4.479, 6.227], [9.435, 8.549, 8.544], [6.886, 3.845, 12.895], [7.225, 9.345, 11.511], [1.912, 10.171, 6.776], [0.801, 6.593, 8.415], [9.848, 1.529, 6.178], [1.944, 9.674, 12.057], [5.82, 4.69, 13.821], [3.828, 8.836, 5.61], [8.004, 1.368, 12.118], [4.62, 3.964, 6.283], [9.328, 4.269, 17.44], [3.191, 5.948, 10.752], [10.321, 7.456, 9.378], [3.237, 8.404, 8.129], [6.291, 2.628, 10.608], [4.602, 5.332, 12.936], [1.076, 4.365, 9.929], [3.18, 0.005, 11.459], [7.57, 10.186, 7.428], [5.601, 1.648, 13.075], [2.565, 8.672, 6.654], [9.809, 10.0, 11.999], [9.697, 3.078, 6.585], [6.704, 2.387, 12.165], [5.354, 7.486, 11.709], [4.657, 6.037, 11.485], [2.15, 1.126, 6.054], [9.974, 0.565, 7.492], [9.91, 5.659, 6.462], [6.497, 2.114, 6.814], [5.481, 3.854, 9.914], [7.138, 0.727, 6.244], [8.41, -0.011, 11.347], [8.919, 4.444, 6.933], [8.658, 4.427, 8.552], [4.135, 9.626, 8.757], [9.727, 4.638, 9.906], [5.427, 9.05, 9.554], [2.702, 4.597, 9.913], [6.092, 4.233, 8.43], [0.634, 8.32, 10.433], [2.488, 2.455, 6.95], [8.942, 10.105, 8.31], [6.124, 3.7, 6.886], [1.508, 7.546, 6.172], [8.492, 1.073, 5.399], [5.785, 5.282, 10.619], [8.645, 0.248, 9.77], [9.514, 6.272, 10.152], [3.309, 4.565, 8.416], [6.03, 0.002, 5.298], [0.724, 1.404, 5.321], [3.896, 3.514, 10.399], [4.208, 2.298, 22.979], [5.958, 3.415, 23.26], [0.711, 4.825, 22.778], [5.951, 4.786, 24.729], [8.25, 9.237, 14.879], [7.69, 1.663, 20.864], [7.811, 7.162, 20.655], [7.71, 0.832, 24.37], [7.708, -0.424, 22.788], [9.487, 3.036, 21.182], [2.457, -0.464, 24.742], [5.98, 4.02, 19.304], [7.705, 7.549, 22.971], [7.742, 2.848, 19.258], [0.686, 2.947, 19.242], [9.991, 1.837, 15.639], [9.579, 9.443, 19.019], [2.469, 4.35, 19.477], [0.667, 6.858, 20.788], [2.422, 9.271, 19.112], [4.196, 4.826, 22.779], [9.359, 4.344, 19.551], [9.461, 3.414, 23.263], [9.454, 4.789, 24.73], [2.414, 2.69, 21.175], [5.952, 3.117, 21.189], [9.463, -0.464, 24.74], [5.958, -0.463, 24.743], [5.955, 8.667, 23.27], [4.118, 7.07, 20.709], [4.205, -0.426, 22.786], [3.485, 0.258, 19.81], [0.71, 2.299, 22.981], [4.201, 6.077, 24.364], [2.458, 3.416, 23.267], [0.56, 1.638, 20.688], [0.71, -0.423, 22.782], [0.704, 7.551, 22.974], [5.962, 1.979, 24.79], [2.45, 7.229, 24.794], [8.629, 0.212, 17.715], [9.258, 0.547, 20.5], [2.483, 8.374, 21.13], [4.209, 0.83, 24.37], [7.433, 5.46, 19.494], [0.899, 0.187, 19.303], [7.227, 2.588, 15.591], [2.461, 1.979, 24.797], [5.956, 7.227, 24.792], [6.082, 0.664, 20.377], [10.082, 8.707, 17.163], [7.703, 6.08, 24.359], [4.58, 5.436, 19.596], [7.701, 4.825, 22.774], [4.304, 1.657, 20.824], [9.456, 8.667, 23.266], [0.71, 0.828, 24.37], [0.606, 5.415, 19.28], [0.778, 8.031, 19.183], [9.514, 10.135, 15.948], [7.712, 2.3, 22.976], [9.451, 7.229, 24.791], [7.863, 8.331, 19.09], [2.606, 4.711, 17.585], [2.454, 8.667, 23.267], [4.203, 7.55, 22.98], [2.803, 9.802, 17.164], [4.035, 8.001, 18.952], [2.455, 4.787, 24.74], [9.459, 1.98, 24.797], [9.513, 8.359, 21.123], [0.704, 6.081, 24.364], [8.951, 3.338, 15.881], [5.764, 3.876, 17.296], [9.583, 4.451, 14.608], [0.561, 6.385, 16.526], [5.951, 7.798, 21.198], [4.154, 2.867, 19.25], [2.456, 5.83, 20.896], [1.997, 1.919, 17.078], [6.522, 5.741, 14.763], [4.523, 6.345, 16.682], [5.969, 10.039, 17.947], [0.363, 2.446, 12.781], [2.612, 7.81, 15.513], [4.815, 1.554, 16.062], [8.307, 7.113, 13.28], [9.392, 5.852, 20.958], [2.516, 2.538, 14.53], [4.959, 3.644, 14.768], [3.922, 1.502, 14.072]]}, "run_times": ["melt and quench of 2 cells with the learned potential PET-MAD, 64 runs (163 atoms): 2,093 to 5,482 s each on 4 vCPUs (AMD EPYC, Intel Xeon).", "r²SCAN relaxation, 128 runs (163 atoms): 359 to 2,235 s each on 16 vCPUs (AMD EPYC, Intel Xeon).", "HSE06 single point, 4 runs (163 atoms): 521 to 1,198 s each on 16 vCPUs (AMD EPYC, Intel Xeon)."]}